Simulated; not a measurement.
{"step": "CH2N* → CH2* + N*", "face": "W(110)", "about": "Part of a network of reactions for the thermal atomic layer deposition of W on itself. The slab was cut from the crystal at rev-vdW-DF2's lattice (a = 3.172 Å), and is 6.7 Å thick, with its lowest 50% of atoms held. In rev-vdW-DF2's tests of this slab with Cl, CO and an adatom, a finer k-mesh than the energies' moved an energy of adsorption by up to 0.04 eV (2.1%), a wider cell (where the site was the same) by 0.010 eV (0.5%), and more held layers by 0.02 eV (0.8%), where the percentages are of those energies' mean size.", "method": "Plane-wave PAW DFT in our DFT code. rev-vdW-DF2 made the structures and vibrations, from starts that learned potentials proposed, and r²SCAN+rVV10, optB88-vdW and RPBE are single points on those structures. optB88-vdW is close kin to rev-vdW-DF2, so their agreement shows little, and RPBE has no dispersion, so it binds large fragments too weakly. A star marks what is adsorbed. Each fragment is alone in its cell on a clean face, where a film that grows is crowded and rough. Energies are electronic, with no zero-point energy unless they say so. The slab is W64, with its lowest 32 atoms held, in a cell of 1.14 nm² by 22.5 Å, with a dipole correction. Its k-mesh is 3×3 for structures and 3×3 for energies, which are extrapolated from a Gaussian smearing of 0.2 eV. Each energy had a search for lower electronic states. rev-vdW-DF2's also tested for a magnet, and the other methods have spin only where it found one. Wavenumbers are with the slab held still, so by the reduced mass the stretch of a bond to one of its atoms is too low, by up to about half where that atom is much the lighter. Reactants and products are each at their lowest found, and apart, from runs that aren't among those timed here. Atoms count as bonded within 1.22 times the sum of their covalent radii plus 0.1 Å, and hollows of different stacking aren't told apart.", "search": "The learned potential PET-MAD began 18 scans and 40 guesses with the bonds half made, and refined the lowest, which it also tried at 24 other places. Another learned potential climbed from 32 copies of the lowest tops. DFT tried 2 of the lowest paths, and a lower one may exist. Moves between sites and conformers are taken to be faster than the step. One calculator jumped between all these structures, which is the likely cause of any warning on its trajectory's energy.", "known_errors": ["Against 15 barriers of small molecules on Ru, Rh, Ir and NiAl, derived from measurements (three are those of functionals that match molecular beams, one of them RPBE), the mean absolute error was 0.41 eV (46% of the mean size) in rev-vdW-DF2, 0.50 (55%) in r²SCAN+rVV10, 0.35 (39%) in optB88-vdW and 0.16 (18%) in RPBE. On average rev-vdW-DF2 put the 7 from the gas 0.56 eV (77%) too low, the 5 splittings on the surface 0.29 eV (31%) too low and the 3 recombinations 0.28 eV (22%) too high. In rev-vdW-DF2, 29 differences between them of over 0.2 eV (0.87 on average) were 58% off, and 86% had the right sign. So rev-vdW-DF2 missed our pass mark (0.2 eV and 25%, with differences under 50% off and 85% right in sign). RPBE met it. Trends between faces are barely tested. No measured case had a halogen, a precursor or a large ligand, or was on Mo or a silicide.", "A random 162 steps were searched again on PET-MAD alone, about three times as hard and from another seed. In rev-vdW-DF2 its top was over 0.1 eV lower (about 14% of a typical barrier) in 24, and that much higher in 11. Only 10 of the lower ones were converged saddles that lead to the products, and those were at most 0.5 eV lower.", "As a test of the program alone, VASP made r²SCAN+rVV10 single points on the same structures for 1099 steps of smaller fragments without spin. Its barriers differed from our DFT code's by a mean 0.004 eV (0.6% of their mean size), and by at most 0.03."], "outcome": "The top is a saddle that was converged on DFT's forces, with a negative curvature along its mode. DFT relaxations from its two sides gave the structures before and after it. Those could stop at 0.05 eV/Å, so either may be a shelf and no true minimum.", "top_above_the_reactants_eV": {"rev-vdW-DF2": 0.92, "r²SCAN+rVV10": 0.87, "optB88-vdW": 0.97, "RPBE": 0.99, "range": "0.12 eV, 13% of their mean size (0.10 eV without RPBE)"}, "reaction_energy_eV": {"rev-vdW-DF2": -0.75, "r²SCAN+rVV10": -0.96, "optB88-vdW": -0.69, "RPBE": -0.69, "range": "0.27 eV, 35% of their mean size (0.27 eV without RPBE)", "signs": "agree"}, "rates": {"about": "By transition-state theory, at kT/h over the highest in free energy of the top and the two sides, with no tunnelling, diffusion or count of equivalent paths. Where two fragments meet, a constant is per site, and is to be multiplied by both coverages. The adsorbate's atoms vibrate harmonically on a rigid slab, with imaginary modes and those under 50 cm⁻¹ raised to that, which understates the entropy of what is loosely bound.", "°C": [200, 300, 400], "forward": {"rev-vdW-DF2_zero_point_change_to_the_top_eV": -0.13, "rev-vdW-DF2_prefactor_over_the_top_at_300_°C_per_s": "9.1e+12", "log10_rate_constant_per_s": {"rev-vdW-DF2": [4.5, 6.0, 7.1], "r²SCAN+rVV10": [5.0, 6.4, 7.5], "optB88-vdW": [3.9, 5.6, 6.7], "RPBE": [3.7, 5.4, 6.6], "range": [1.3, 1.0, 0.9], "range_without_RPBE": [1.1, 0.8, 0.8]}}, "backward": {"rev-vdW-DF2_zero_point_change_to_the_top_eV": 0.01, "rev-vdW-DF2_prefactor_over_the_top_at_300_°C_per_s": "6.5e+12", "log10_rate_constant_per_s": {"rev-vdW-DF2": [-5.1, -2.0, 0.2], "r²SCAN+rVV10": [-6.8, -3.4, -1.0], "optB88-vdW": [-5.0, -1.9, 0.3], "RPBE": [-5.2, -2.1, 0.2], "range": [1.8, 1.5, 1.3], "range_without_RPBE": [1.8, 1.5, 1.3]}}}, "in_rev-vdW-DF2": {"apart": {"CH2N*": "C to 1 W; N to 3 W", "CH2*": "C to 3 W; H to 1 W", "N*": "N to 3 W"}, "along_the_path": {"before": {"eV_against_the_top_on_the_structures_mesh": -0.88, "parting_C1–N4_Å": 1.43, "bonded": "C to 2 W; N to 3 W"}, "top": {"eV_against_the_top_on_the_structures_mesh": 0.0, "parting_C1–N4_Å": 2.02, "bonded": "C to 2 W; H to 1 W; N to 3 W"}, "after": {"eV_against_the_top_on_the_structures_mesh": -1.52, "parting_C1–N4_Å": 3.08, "bonded": "C to 3 W; H to 1 W; N to 3 W"}}, "at_the_top": {"bonds_to_the_slab_Å": {"C1–W(s)": [2.09, 2.29], "H3–W(s)": [2.06], "N4–W(s)": [2.01, 2.03, 2.21]}, "own_bonds_Å": {"C1–H2": 1.1, "C1–H3": 1.15}, "bader_charge_e": -1.52, "bader_charges_e": {"C1": -0.48, "H2": 0.11, "H3": 0.02, "N4": -1.17}, "work_function_eV": {"clean": 5.02, "with_it": 4.78}, "d_band_centre_of_the_bonded_atoms_when_clean_eV": 0.0, "largest_move_of_a_slab_atom_Å": 0.11, "wavenumbers_cm-1": "497i 245 261 420 496 520 543 574 831 1398 2509 3017", "structure_Å": "C1 0.00 0.00 1.72; H2 -0.45 -0.26 2.69; H3 1.05 0.38 1.99; N4 -0.79 1.80 1.26; W(s) -1.25 0.01 0.05; W(s) 1.56 -0.05 0.04; W(s) -2.22 2.61 0.08; W(s) 0.59 2.61 0.04"}}, "run_times": ["a search for a fragment's poses with the learned potential PET-MAD (68 atoms): 195 s on 16 vCPUs (Intel Xeon).", "a search for a step's saddles with the learned potential PET-MAD (68 atoms): 889 s on 16 vCPUs (AMD EPYC).", "rev-vdW-DF2 search for a saddle and its ends in our DFT code, with the learned potential PET-MAD choosing the steps (68 atoms): 1,478 s on 16 vCPUs (Intel Xeon).", "rev-vdW-DF2 relaxation of a slab in our DFT code (64 atoms): 78 s on 16 vCPUs (Intel Xeon).", "rev-vdW-DF2 single point on a slab in our DFT code, with a search for lower electronic states, 3 runs (64 to 68 atoms): 35 to 576 s each on 16 vCPUs (AMD EPYC).", "r²SCAN+rVV10 single point on a slab in our DFT code, with a search for lower electronic states, 2 runs (64 to 68 atoms): 196 to 457 s each on 16 vCPUs (Intel Xeon).", "optB88-vdW single point on a slab in our DFT code, with a search for lower electronic states, 2 runs (64 to 68 atoms): 47 to 75 s each on 16 vCPUs (AMD EPYC).", "RPBE single point on a slab in our DFT code, with a search for lower electronic states, 2 runs (64 to 68 atoms): 36 to 72 s each on 16 vCPUs (AMD EPYC, Intel Xeon).", "searches for saddles and their ends with a learned potential, and not DFT (68 atoms): 5 s on one shared H100.", "rev-vdW-DF2 force constants of an adsorbate by finite differences in our DFT code (68 atoms): 825 s on 16 vCPUs (Intel Xeon)."]}